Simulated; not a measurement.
{"formula": "Y5Al2Sn", "space_group": "I4/mcm", "property": "Bader charges", "method": {"name": "r²SCAN, with Bader's analysis of an all-electron density by linearised augmented plane waves (LAPW), on the structure that was relaxed by PAW", "program": "The DFT code, after a first analysis in the DFT code", "known_error": "LAPW is used since a first analysis by PAW showed a very flat density between the atoms. There a small change of the density can create, remove or multiply the electrons outside the atoms, and the DFT code warns that even a small error or strain can change an atom's charge by over 1 e. We give no figure for LAPW's own error, and these values are for one functional, one volume and one k-mesh, and for its default basis. A larger basis can still change or remove a faint maximum."}, "notes": ["Sites are numbered by element in the order of the structure's list, and are given only where an element's atoms differ by 0.05 e or more.", "A Bader charge is not an oxidation state: in a salt it's usually smaller, and in an alloy it also counts how the atoms share the space.", "Our own script averages the atoms' charges, and gives any maximum of the density on a bond between two like atoms of a non-metal or metalloid to those atoms.", "Electrons between the atoms, as in an electride, count as an atom's unless the density has a maximum there.", "The values leave out spin–orbit coupling."], "caution": "The crystal's structure or ground state is in some doubt; see the notes after the results.", "structure": {"cell": {"a": 7.979, "c": 13.802}, "sites": [["Y", "4c", 0, 0, 0], ["Y", "16l", 0.1653, 0.6653, 0.1456], ["Al", "8h", 0.3755, 0.8755, 0], ["Sn", "4a", 0, 0, 0.25]], "relaxed_in": "r²SCAN", "starting_structure": "a calculated one from the Alexandria database"}, "values": {"mean_charges_e": {"Y": 1.34, "Al": -2.07, "Sn": -2.45}, "charges_of_unlike_sites_e": {"Y1": 1.43, "Y2": 1.32}, "mean_basin_volumes_Å3": {"Y": 20.3, "Al": 35.4, "Sn": 46.2}, "electrons_outside_the_atoms_per_formula_unit": 0.12}, "ground_state": {"method": "r²SCAN", "program": "dft", "energy_above_hull_meV_per_atom": 0, "magnetic_order": "ferromagnetic", "kind_of_order_is_decided_in_this_method": false}, "notes_on_the_results": {"notes": ["The density has maxima away from the nuclei, whose 0.12 electrons per formula unit belong to no atom.", "Those maxima are faint: on the way to a nearby nucleus the density falls by at most 0.38%. The charges of a formula unit's atoms add up to the electrons outside the atoms, and so depend on them too.", "No other run in this record confirms LAPW's figures.", "The LAPW run was spin-polarised, and its cell of 16 atoms ended with an absolute magnetisation of 1.67 μB, for the first analysis's 1.65. Its warning lost_moment compares with the moments that it began with.", "The remaining notes are on the crystal's structure and ground state.", "The magnetic order is undecided, since the lowest states are too close to rank with confidence. DFT often gives a metal weak moments that the real one lacks, so this one's may not be real."]}, "run_times": {"this_property": ["r²SCAN single point with Bader charges (16 atoms, 200 k-points, spin-polarised): 41 s on 16 vCPUs (AMD EPYC).", "r²SCAN all-electron LAPW single point with Bader charges (16 atoms, 200 k-points, spin-polarised): 5.7 min on 4 vCPUs (Intel Xeon).", "Together these used 34 vCPU-minutes."]}}